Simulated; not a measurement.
{"material": "amorphous HfSiO₄", "defect": "Cr in place of Si", "method": "These results are calculated by density functional theory, in the hybrid HSE06 unless a key names another functional. The film is modelled by 6 periodic cells, with no surface, which were chosen from 8 for a low energy, a wide gap and few dangling bonds. First the learned potential PET-MAD-S 1.6 quenched them from the melt at about 70 K/ps, with springs to keep hot anions from pairing. r²SCAN then aged each by keeping whichever of over 100 local disturbances lowered it, and r²SCAN+rVV10 relaxed it to zero stress. Plain r²SCAN then relaxed its atoms once more. Each site is a random Si atom of a cell. The film only relaxes about the defect, and isn't melted or annealed with it, so an impurity that was there during growth may be bonded otherwise. Our plane-wave PAW DFT code relaxed each charge at fixed volume and spin, first in r²SCAN (500 eV) from distorted starts and from the neighbouring charges' structures, and then in HSE06 (450 eV) from the best of those, and at some sites also from the bond that two holes make in the cell with nothing added, at Γ. Spin–orbit coupling and zero-point motion are left out. Charged cells have Kumagai and Oba's correction, and vertical levels that of Gake et al., both in our own code, with the film's dielectric constants from perturbation theory in r²SCAN, at Γ in one to three of its cells. A carrier that is trapped away from the defect gets a point charge of its own, even in a neutral cell. Where such a neutral has one pair and no spin, the defect's point charge is shifted by the dipole of the ions' moves. With a distant carrier the correction is rough, and can be off by more than the error stated below.", "known_error": "In our tests, mostly on vacancies, H and main-group guests in oxides and nitrides, a site's thermodynamic level in HSE06 moved by 0.05 eV in VASP at the same structures (root mean square), by 0.2 in a cell four times as large, and by 0.2 with 60% more starts, which moved a mean of six sites by 0.1. Most hardly moved, and a few by 1 eV or more. Those starts moved HSE06's vertical levels by 0.4 eV, and formation energies in both HSE06 and r²SCAN by 0.2, apart from two sites in Si₃N₄. Where we compared them, HSE06's gaps of such cells lay from about 1.5 eV under measured ones (SiO₂ and AlN) to about 1 over (Nb₂O₅), so whether a level near an edge is in a real film's gap isn't settled.", "check_against_measurements": "In HSE06, eleven vertical levels in amorphous oxides were 0.9 eV from measured absorption, photoemission and detrapping energies (root mean square), which misses our bar of 0.6, though an absorption also has the attraction that these leave out. The error in a change was 1.2 eV, against 2.1 for predicting none. HSE06's thermodynamic levels in two silicate glasses failed against redox potentials in melts: under 80% of pairs were in order, and changes were worse than predicting none. A melt compensates each charge and these cells don't, and the errors follow the defect's charge, by about 1 eV for each unit.", "definitions": "A level is the Fermi level at which two relaxed charges are equal in energy, whatever barrier lies between them. A vertical level keeps the atoms of its first charge, and has no attraction between electron and hole. Each method's edges are its own highest filled and lowest empty levels of the same cell with nothing added. They can be tail states, and they and the film's own traps can lie on the miscoordinated atoms that a fast quench leaves. U is the level at which a charge gains an electron less that at which it loses one. It is given only at sites where every carrier is on or beside the defect, and the spin on the Cr changes in both steps with no bond between anions made or broken, so its mean needn't be the difference of the mean levels. A carrier counts as spread if under about half of it lies in a sphere of 15 atoms' volume. So small a cell can't hold a shallow, hydrogen-like state. A state with no unpaired electron is spin-restricted. Each method has its own state of each charge, which is the lowest that it found before any correction, except that one with a spread carrier has to be 0.7 eV lower to count, and one with a carrier trapped elsewhere 0.5 eV. Charges that weren't tried can be lower, as the film itself can trap further carriers. A bond is any contact within 0.45 Å of the covalent radii's sum that no third atom bridges at over 80°. But two cations, or two anions, that have two N or O neighbours in common count as bonded only if they share a filled orbital near the gap. Formation energies have the Fermi level at the method's own valence edge, and exchange atoms with bcc Cr and Si. They leave out what the glass itself gained, where undoing the defect shows a gain. If the Cr held all the change, its formal valence would be the charge plus 4.", "charges_tried": ["+2", "+1", "0", "−1", "−2"], "sites": 6, "levels": [{"charges": "+2/+1", "above_valence_edge_in_hse06_ev": {"mean": 0.54, "standard_deviation": 0.5, "sites": 6}, "below_conduction_edge_in_hse06_ev": {"mean": 5.39, "standard_deviation": 0.53, "sites": 6}, "above_valence_edge_by_site_in_hse06_ev": [0.94, 0.78, 0.19, 0.19, -0.03, 1.2], "above_valence_edge_where_all_carriers_are_on_or_beside_the_defect_in_hse06_ev": {"mean": 0.32, "standard_deviation": 0.43, "sites": 4}, "above_valence_edge_in_r2scan_ev": {"mean": -0.02, "standard_deviation": 0.3, "sites": 6}, "notes_on_hse06": ["At 2 of the 6 sites a carrier lies mainly on the film's atoms beyond the defect's first neighbours at charge +2, in a trap that the film has anyway or that the defect made.", "At 1 of the 6 sites it lies below the valence edge, so charge +2 is at best metastable."]}, {"charges": "+1/0", "above_valence_edge_in_hse06_ev": {"mean": 1.16, "standard_deviation": 0.32, "sites": 6}, "below_conduction_edge_in_hse06_ev": {"mean": 4.78, "standard_deviation": 0.38, "sites": 6}, "above_valence_edge_by_site_in_hse06_ev": [1.49, 1.04, 0.65, 1.26, 1.05, 1.46], "above_valence_edge_in_r2scan_ev": {"mean": 0.85, "standard_deviation": 0.28, "sites": 6}}, {"charges": "0/−1", "above_valence_edge_in_hse06_ev": {"mean": 2.9, "standard_deviation": 0.29, "sites": 6}, "below_conduction_edge_in_hse06_ev": {"mean": 3.03, "standard_deviation": 0.32, "sites": 6}, "above_valence_edge_by_site_in_hse06_ev": [3.21, 2.77, 2.65, 3.32, 2.78, 2.69], "above_valence_edge_in_r2scan_ev": {"mean": 2.45, "standard_deviation": 0.29, "sites": 6}}, {"charges": "−1/−2", "above_valence_edge_in_hse06_ev": {"mean": 4.46, "standard_deviation": 0.31, "sites": 6}, "below_conduction_edge_in_hse06_ev": {"mean": 1.48, "standard_deviation": 0.33, "sites": 6}, "above_valence_edge_by_site_in_hse06_ev": [4.82, 4.52, 4.19, 4.83, 4.27, 4.13], "above_valence_edge_in_r2scan_ev": {"mean": 3.85, "standard_deviation": 0.32, "sites": 6}}], "vertical_levels": [{"from_charge": "+2", "to_charge": "+1", "above_valence_edge_in_hse06_ev": {"mean": 1.75, "standard_deviation": 0.49, "sites": 4}, "below_conduction_edge_in_hse06_ev": {"mean": 4.2, "standard_deviation": 0.5, "sites": 4}, "above_valence_edge_by_site_in_hse06_ev": [2.35, null, 1.95, 1.38, 1.31, null], "notes_on_hse06": ["At 2 of the 6 sites there is no value, as a carrier lay away from the defect, the orbital nearest the gap wasn't the defect's, the changed state wasn't found on it, or a calculation failed. Any mean leaves such sites out."]}, {"from_charge": "+1", "to_charge": "0", "above_valence_edge_in_hse06_ev": {"mean": 2.48, "standard_deviation": 0.38, "sites": 6}, "below_conduction_edge_in_hse06_ev": {"mean": 3.46, "standard_deviation": 0.45, "sites": 6}, "above_valence_edge_by_site_in_hse06_ev": [2.86, 2.39, 1.91, 2.51, 2.29, 2.94]}, {"from_charge": "0", "to_charge": "+1", "above_valence_edge_in_hse06_ev": {"mean": -0.07, "standard_deviation": 0.2, "sites": 5}, "below_conduction_edge_in_hse06_ev": {"mean": 5.99, "standard_deviation": 0.21, "sites": 5}, "above_valence_edge_by_site_in_hse06_ev": [0.19, -0.19, null, 0.05, -0.1, -0.31], "notes_on_hse06": ["At 3 of the 6 sites it lies within the valence band.", "At 1 of the 6 sites there is no value, as a carrier lay away from the defect, the orbital nearest the gap wasn't the defect's, the changed state wasn't found on it, or a calculation failed. Any mean leaves such sites out."]}, {"from_charge": "0", "to_charge": "−1", "above_valence_edge_in_hse06_ev": {"mean": 4.77, "standard_deviation": 0.35, "sites": 6}, "below_conduction_edge_in_hse06_ev": {"mean": 1.17, "standard_deviation": 0.39, "sites": 6}, "above_valence_edge_by_site_in_hse06_ev": [4.94, 4.7, 4.24, 5.28, 4.87, 4.61]}, {"from_charge": "−1", "to_charge": "0", "above_valence_edge_in_hse06_ev": {"mean": 1.17, "standard_deviation": 0.38, "sites": 6}, "below_conduction_edge_in_hse06_ev": {"mean": 4.77, "standard_deviation": 0.39, "sites": 6}, "above_valence_edge_by_site_in_hse06_ev": [1.69, 1.0, 1.1, 1.57, 0.8, 0.85]}, {"from_charge": "−1", "to_charge": "−2", "above_valence_edge_in_hse06_ev": {"mean": 6.15, "standard_deviation": 0.38, "sites": 6}, "below_conduction_edge_in_hse06_ev": {"mean": -0.21, "standard_deviation": 0.38, "sites": 6}, "above_valence_edge_by_site_in_hse06_ev": [6.58, 5.96, 6.27, 6.56, 5.7, 5.81], "notes_on_hse06": ["At 3 of the 6 sites it lies within the conduction band."]}, {"from_charge": "−2", "to_charge": "−1", "above_valence_edge_in_hse06_ev": {"mean": 2.68, "standard_deviation": 0.28, "sites": 6}, "below_conduction_edge_in_hse06_ev": {"mean": 3.26, "standard_deviation": 0.29, "sites": 6}, "above_valence_edge_by_site_in_hse06_ev": [2.93, 2.95, 2.3, 2.71, 2.79, 2.38]}], "u_by_charge_in_hse06_ev": {"+1": {"mean": 0.79, "standard_deviation": 0.33, "sites": 4}, "0": {"mean": 1.75, "standard_deviation": 0.3, "sites": 6}, "−1": {"mean": 1.56, "standard_deviation": 0.11, "sites": 6}}, "states_in_hse06": [{"charge": "+2", "sites_by_where_its_carriers_lie": {"on or beside the defect": 4, "some trapped elsewhere in the film": 2}, "sites_where_it_is_the_lowest_of_the_charges_tried_somewhere_in_the_gap": 5, "sites_by_unpaired_electrons": {"0": 4, "2": 2}, "sites_by_element_with_most_spin": {"Cr": 2}, "sites_with_a_new_bond_between_anions": {"O–O": 2}, "the_guests_spin_and_bonds_are_of": "the 4 of these sites with no carrier elsewhere", "bonds_of_the_added_Cr": {"O": {"mean_number": 4.0, "mean_length_angstrom": 1.63}}, "formation_energy_in_r2scan_ev": {"mean": 2.61, "standard_deviation": 0.57, "sites": 6}}, {"charge": "+1", "sites_by_where_its_carriers_lie": {"on or beside the defect": 6}, "sites_where_it_is_the_lowest_of_the_charges_tried_somewhere_in_the_gap": 6, "sites_by_unpaired_electrons": {"1": 6}, "sites_by_element_with_most_spin": {"Cr": 6}, "spin_on_the_added_Cr_where_the_state_has_unpaired_electrons": {"mean": 0.96, "standard_deviation": 0.04, "sites": 6}, "bonds_of_the_added_Cr": {"O": {"mean_number": 4.2, "mean_length_angstrom": 1.71}}, "formation_energy_in_r2scan_ev": {"mean": 2.59, "standard_deviation": 0.33, "sites": 6}}, {"charge": "0", "sites_by_where_its_carriers_lie": {"on or beside the defect": 6}, "sites_where_it_is_the_lowest_of_the_charges_tried_somewhere_in_the_gap": 6, "sites_by_unpaired_electrons": {"2": 6}, "sites_by_element_with_most_spin": {"Cr": 6}, "spin_on_the_added_Cr_where_the_state_has_unpaired_electrons": {"mean": 1.82, "standard_deviation": 0.03, "sites": 6}, "bonds_of_the_added_Cr": {"O": {"mean_number": 4.0, "mean_length_angstrom": 1.75}}, "formation_energy_in_r2scan_ev": {"mean": 3.45, "standard_deviation": 0.2, "sites": 6}}, {"charge": "−1", "sites_by_where_its_carriers_lie": {"on or beside the defect": 6}, "sites_where_it_is_the_lowest_of_the_charges_tried_somewhere_in_the_gap": 6, "sites_by_unpaired_electrons": {"3": 6}, "sites_by_element_with_most_spin": {"Cr": 6}, "spin_on_the_added_Cr_where_the_state_has_unpaired_electrons": {"mean": 2.76, "standard_deviation": 0.02, "sites": 6}, "bonds_of_the_added_Cr": {"O": {"mean_number": 4.2, "mean_length_angstrom": 1.89}}, "formation_energy_in_r2scan_ev": {"mean": 5.9, "standard_deviation": 0.42, "sites": 6}}, {"charge": "−2", "sites_by_where_its_carriers_lie": {"on or beside the defect": 6}, "sites_where_it_is_the_lowest_of_the_charges_tried_somewhere_in_the_gap": 6, "sites_by_unpaired_electrons": {"4": 6}, "sites_by_element_with_most_spin": {"Cr": 6}, "spin_on_the_added_Cr_where_the_state_has_unpaired_electrons": {"mean": 3.7, "standard_deviation": 0.02, "sites": 6}, "bonds_of_the_added_Cr": {"O": {"mean_number": 4.2, "mean_length_angstrom": 2.04}}, "formation_energy_in_r2scan_ev": {"mean": 9.75, "standard_deviation": 0.68, "sites": 6}}], "film": {"cells": 6, "atoms_in_a_cell": {"Hf": 18, "O": 72, "Si": 18}, "atoms_of_all_its_cells_by_number_of_bonds_in_r2scan": {"Hf": {"5": 20, "6": 59, "7": 25, "8": 4}, "O": {"2": 219, "3": 196, "4": 17}, "Si": {"4": 107, "5": 1}}, "density_in_r2scan_rvv10_g_per_cm3": 5.42, "static_dielectric_constant_in_r2scan": 9.19, "electronic_dielectric_constant_in_r2scan": 3.09, "gap_in_hse06_ev": 5.94, "gap_in_r2scan_ev": 4.77, "cells_found_to_trap_one_hole_stably_with_nothing_added_in_hse06": "6 of 6", "level_of_that_hole_above_valence_edge_in_hse06_ev": {"mean": 0.82, "standard_deviation": 0.19, "sites": 6}, "cells_found_to_trap_one_electron_stably_with_nothing_added_in_hse06": "6 of 6", "level_of_that_electron_above_valence_edge_in_hse06_ev": {"mean": 5.36, "standard_deviation": 0.13, "sites": 6}}, "run_times": ["a batch of r²SCAN relaxations in our DFT code, 124 runs (108 atoms): 13 to 1,381 s each on 16 vCPUs (AMD EPYC).", "a batch of HSE06 relaxations in our DFT code, 42 runs (108 atoms): 52 to 495 s each on 16 vCPUs (AMD EPYC).", "a batch of HSE06 single points in our DFT code, 6 runs (108 atoms): 874 to 5,993 s each on 16 vCPUs (AMD EPYC).", "a further HSE06 relaxation in our DFT code, 6 runs (108 atoms): 236 to 1,501 s each on 16 vCPUs (Intel Xeon).", "a further r²SCAN relaxation in our DFT code, 2 runs (108 atoms): 38 to 48 s each on 16 vCPUs (Intel Xeon)."]}